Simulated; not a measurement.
{"formula": "TiTaSe4", "space_group": "C2/m", "property": "optical response and colour of a metal", "method": {"name": "r²SCAN+rVV10", "program": "dft", "known_error": "In our tests on 21 metals, its reflectance near 633 nm missed the measured one by 4 percentage points in the median, but by 19 to 28 in copper, TiN and AuAl₂, and in an earlier test by 38 in VN."}, "notes": ["The spectrum is that of independent particles, without local fields or spin–orbit coupling. The free electrons' damping isn't calculated, but taken as 0.1 eV. The transitions between bands are smeared by 0.1 eV, and their lifetimes, which would smooth peaks and dips, are left out.", "A reflectance is a flat surface's at normal incidence, and the colour is that of its mirror reflection in daylight. They and ε are means over polarisations. The film is free-standing and has that mean ε, and the sunlight is AM1.5G. The sphere is far smaller than the wavelength, and a value for a range is a mean over photon energy. The dip is the lowest clear local minimum from 390 to 750 nm, and its place is only rough.", "Local fields would change ε most for light polarised perpendicular to its layers.", "The lowest plasmon is taken as the first energy at which ε₁ rises through zero with an ε₂ under 2, or under 5 if that zero is sharp. The strongest peak of energy loss can lie far higher. Over 8 eV ε₁ often grazes zero, so the plasmon can be many eV wide, and another zero could have counted. Its energy hasn't been tested against measurement."], "values": {"unscreened_plasma_energy_of_free_electrons_eV": 3.47, "least_unscreened_plasma_energy_over_polarisations_eV": 1.23, "polarisation_of_plasmon_and_onset": "in the direction in which the crystal conducts best", "lowest_plasmon_eV": 20.48, "interband_onset_eV": null, "reflectance_percent": {"450 nm": 22, "550 nm": 33, "633 nm": 43, "650 nm": 44}, "permittivity_at_633_nm": {"ε1": 0.36, "ε2": 6.9}, "dip_in_reflectance": {"wavelength_nm": 460, "reflectance_percent": 22}, "interband_ε2": {"0.5 eV": 17, "0.75 eV": 11, "1 eV": 12, "1.25 eV": 14, "1.5 eV": 13, "2 eV": 6.4, "3 eV": 4.7, "5 eV": 8.7}, "colour_CIELAB": {"L*": 65, "a*": 7, "b*": 16, "C*": 17}, "sunlight_absorbed_by_an_opaque_piece_percent": 59, "daylight_through_a_10_nm_film_percent": 59, "width_of_hyperbolic_range_eV": 0.22, "absorption_of_a_small_sphere_in_water_um2_per_um3": {"400 to 700 nm": 18, "700 to 1350 nm": 7.0}, "mean_interband_ε2_from_800_to_2500_nm": 13}, "structure": {"cell": {"a": 13.824, "b": 3.515, "c": 6.101, "beta": 116.33}, "sites": [["Ti", "2a", 0, 0, 0], ["Ta", "2d", 0, 0.5, 0.5], ["Se", "4i", 0.1284, 0, 0.4592], ["Se", "4i", 0.3738, 0, 0.0381]], "relaxed_in": "r²SCAN+rVV10", "starting_structure": "a calculated one from the Open Quantum Materials Database"}, "ground_state": {"method": "r²SCAN+rVV10", "program": "dft", "energy_above_hull_meV_per_atom": 3, "magnetic_order": "none"}, "notes_on_the_results": {"notes": ["The free electrons' plasma energy is 3.47 eV (4.3 along b, 4.0 along c and 1.2 perpendicular to the bc plane). The plasmon is given for light polarised in the direction in which the crystal conducts best. That polarisation's ε₁ first rises through zero at 2.34 eV, but with an ε₂ of 4.9 that is too damped to count as a plasmon. With such a loss a zero counts only if its width is under a fifth of its energy, and this one's width is 1.12 eV. The lowest zero that is sharp, or has little loss, is the plasmon at 20.48 eV.", "Up to 8 eV, the mean ε₂ of the transitions between bands has local peaks of 17 at 0.6 eV, 14 at 1.4 eV and 10 at 4.6 eV. For light polarised in the direction in which the crystal conducts best, the ε₂ of the transitions between bands is already over 1 at 0.3 eV, the lowest energy that is looked at, so no onset is given. A clear window, in which it stays under 1 just above the plasmon, is looked for only where the plasmon lies under 5 eV.", "At 633 nm, by axis, ε is −3.9 + 8.1i along c, −3.5 + 8.5i along b and 8.5 + 4.1i perpendicular to the bc plane. Depending on the polarisation, the reflectance runs from 27 to 52%, a contrast of 25 points.", "Between 0.5 and 5 eV, a small sphere of it in water absorbs with its most prominent peak at 2.22 eV, where its cross-section for each volume is 25 μm² per μm³ and ε is −1.1 + 5.6i for the polarisation that absorbs most. By 5 eV that cross-section has risen further, to 42. The sphere's plasmon needs ε₁ near −3.5 and a small ε₂.", "From 0.39 eV to 0.61 eV the crystal is hyperbolic: ε₁ is negative for one polarisation and positive for another, and in both larger in size than ε₂. The loss matters least at 0.43 eV, where ε is −63 + 36i along b and 4.6 + 2.4i perpendicular to the bc plane. Its lower end is set by the positive ε₁, and just beyond it ε is 2.6 + 3.1i perpendicular to the bc plane. Its upper end is set by the negative ε₁, and just beyond it ε is −27 + 27i along b."]}, "run_times": {"this_property": ["r²SCAN+rVV10 single point with independent-particle optics (6 atoms, 432 k-points, 94 bands, k·p interpolation between the k-points): 80 s on 4 vCPUs (AMD EPYC)."]}}